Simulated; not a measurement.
{"fragment": "CH3I", "formula": "CH3I", "face": "CsCl-type RuSi(110)", "about": "Part of a network of reactions for the thermal atomic layer deposition of RuSi on itself. The slab was cut from the crystal at rev-vdW-DF2's lattice (a = 2.931 Å), and is 6.3 Å thick, with its lowest 50% of atoms held and Ru and Si outermost. In rev-vdW-DF2 it had the lowest surface energy of 8 endings of 5 low-index faces that aren't polar, each in its smallest cell, at chemical potentials midway between those of the film's equilibria with its two neighbouring solids. In rev-vdW-DF2's tests of this slab with Cl, CO and an adatom, a finer k-mesh than the energies' moved an energy of adsorption by up to 0.03 eV (1.5%), a wider cell (where the site was the same) by 0.02 eV (1.1%), and more held layers by 0.04 eV (2.2%), where the percentages are of those energies' mean size. The film is taken to be this form of the crystal, though it may grow in another, or be amorphous.", "method": "Plane-wave PAW DFT. rev-vdW-DF2 made the structures and vibrations, from starts that learned potentials proposed, and r²SCAN+rVV10, optB88-vdW and RPBE are single points on those structures. optB88-vdW is close kin to rev-vdW-DF2, so their agreement shows little, and RPBE has no dispersion, so it binds large fragments too weakly. A star marks what is adsorbed. Each fragment is alone in its cell on a clean face, where a film that grows is crowded and rough. Energies are electronic, with no zero-point energy unless they say so. The slab is Ru32Si32, with its lowest 32 atoms held, in a cell of 0.97 nm² by 25 Å, with a dipole correction. Its k-mesh is 2×2 shifted for structures and 3×3 for energies, which are extrapolated from a Gaussian smearing of 0.2 eV. Each energy had a search for lower electronic states. rev-vdW-DF2's also tested for a magnet, and the other methods have spin only where it found one. Free molecules and solids were relaxed in rev-vdW-DF2 too, in cells and meshes of their own, and each method has one cutoff for them and the slab. Atoms count as bonded within 1.22 times the sum of their covalent radii plus 0.1 Å, and hollows of different stacking aren't told apart. Wavenumbers are with the slab held still, so by the reduced mass the stretch of a bond to one of its atoms is too low, by up to about half where that atom is much the lighter.", "search": "The learned potential PET-MAD relaxed 40 starts, which were made by docking it at random sites. It then tried 16 changes to the lowest. Another learned potential relaxed 96 more starts. DFT relaxed 4 of the proposed structures.", "known_errors": ["Against 9 binding energies of H, O and small molecules on Ru, Rh and Ir, derived from measurements, the mean absolute error was 0.33 eV (29% of the mean size) in rev-vdW-DF2, 0.49 (43%) in r²SCAN+rVV10, 0.33 (29%) in optB88-vdW and 0.29 (25%) in RPBE. In rev-vdW-DF2, all of them were too strong. RPBE's error is mostly that of NH₃ and two alkanes, which it binds too weakly or not at all. In rev-vdW-DF2, 7 differences between them of over 0.2 eV (0.61 on average) were 25% off, and 100% had the right sign. So rev-vdW-DF2 missed our pass mark (0.2 eV and 25%, with differences under 50% off and 85% right in sign). Trends between faces are barely tested. No measured case had a halogen, a precursor or a large ligand, or was on Mo or a compound.", "A random 75 early fragments were searched again, about three times as hard and from another seed. In rev-vdW-DF2 that found a state over 0.1 eV lower (3% of a mean formation energy) in 6 of them, by at most 0.8 eV. The larger ones among them had had about 50 to 65 starts on PET-MAD, where later ones have 112."], "adsorption_energy_eV": {"reaction": "CH3I(g) → CH3I*", "rev-vdW-DF2": -0.84, "r²SCAN+rVV10": -0.95, "optB88-vdW": -0.84, "RPBE": -0.15, "range": "0.80 eV, 115% of their mean size (0.11 eV without RPBE)", "signs": "agree"}, "formation_energy_eV": {"reaction": "CH4(g) + HI(g) → CH3I* + H2(g)", "rev-vdW-DF2": -0.18, "r²SCAN+rVV10": -0.22, "optB88-vdW": -0.2, "RPBE": 0.59, "range": "0.81 eV, 272% of their mean size (0.04 eV without RPBE)", "signs": "differ, but only by RPBE's"}, "desorption": {"about": "Whole, by detailed balance with an ideal gas, assuming that every collision sticks with no barrier, on 15 sites a nm². It may react sooner. The adsorbate's atoms vibrate harmonically on a rigid slab, with imaginary modes and those under 50 cm⁻¹ raised to that, which understates the entropy of what is loosely bound.", "°C": [200, 300, 400], "rev-vdW-DF2_zero_point_change_on_adsorbing_eV": 0.02, "free_energy_of_adsorption_at_10_Pa_eV": {"rev-vdW-DF2": [0.3, 0.53, 0.75], "r²SCAN+rVV10": [0.19, 0.42, 0.64], "optB88-vdW": [0.31, 0.53, 0.75]}, "log10_rate_constant_per_s": {"rev-vdW-DF2": [7.0, 8.4, 9.3], "r²SCAN+rVV10": [5.9, 7.5, 8.5], "optB88-vdW": [7.1, 8.5, 9.4], "range": [1.2, 1.0, 0.9]}, "unbound_at_this_structure_or_too_weakly_bound_for_a_rate_in": ["RPBE"]}, "in_rev-vdW-DF2": {"bonded": "I to 1 Ru", "bonds_to_the_slab_Å": {"I5–Ru(s)": [2.73]}, "own_bonds_Å": {"C1–H2": 1.09, "C1–H3": 1.09, "C1–H4": 1.09, "C1–I5": 2.17}, "bader_charge_e": 0.15, "bader_charges_e": {"C1": -0.17, "H2": 0.06, "H3": 0.06, "H4": 0.05, "I5": 0.15}, "work_function_eV": {"clean": 5.14, "with_it": 4.23}, "d_band_centre_of_the_bonded_atoms_when_clean_eV": -1.33, "largest_move_of_a_slab_atom_Å": 0.11, "wavenumbers_cm-1": "11i 30 40 96 119 132 478 854 857 1215 1394 1399 2975 3092 3101", "structure_Å": "C1 0.00 0.00 3.43; H2 -0.17 -1.01 3.05; H3 0.92 0.43 3.02; H4 -0.04 0.06 4.52; I5 -1.63 1.23 2.70; Ru(s) -1.53 1.15 -0.04"}, "run_times": ["a search for a fragment's poses with the learned potential PET-MAD (69 atoms): 112 s on 16 vCPUs (AMD EPYC).", "relaxations with a learned potential, and not DFT (69 atoms): 13 s on one shared H100.", "rev-vdW-DF2 relaxation of a slab, 5 runs (64 to 69 atoms): 22 to 387 s each on 16 vCPUs (AMD EPYC, Intel Xeon).", "rev-vdW-DF2 single point on a slab, with a search for lower electronic states, 3 runs (64 to 69 atoms): 13 to 250 s each on 16 vCPUs (AMD EPYC).", "r²SCAN+rVV10 single point on a slab, with a search for lower electronic states, 2 runs (64 to 69 atoms): 79 to 340 s each on 16 vCPUs (AMD EPYC, Intel Xeon).", "optB88-vdW single point on a slab, with a search for lower electronic states, 2 runs (64 to 69 atoms): 22 to 102 s each on 16 vCPUs (AMD EPYC).", "RPBE single point on a slab, with a search for lower electronic states, 2 runs (64 to 69 atoms): 19 to 20 s each on 16 vCPUs (AMD EPYC).", "rev-vdW-DF2 force constants of an adsorbate by finite differences in the DFT code (69 atoms): 924 s on 16 vCPUs (AMD EPYC)."]}